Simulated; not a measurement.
{"formula": "Ba6IrPtAu2", "space_group": "R3", "property": "electric field gradients and quadrupole couplings", "method": {"name": "r²SCAN", "program": "dft", "known_error": "These runs use's own PAW data, which differ from the ground state's."}, "notes": ["The gradients are for atoms at rest. Vzz is the tensor's principal value of largest size. A coupling is the size of eQVzz/h, for the isotope's tabulated quadrupole moment Q (Stone, IAEA, INDC(NDS)-0833, 2021). A site's number counts its element's sites in the structure's order.", "Spin–orbit coupling is left out, which can move the gradients at and beside Ir, Pt and Au. In our tests it moved some heavy elements' by next to nothing, and Bi's in Bi₂Se₃ by over half.", "We haven't compared a gradient at Pt with measurement, so the known error doesn't cover it."], "caution": "Some of these results are doubtful; see the notes after them.", "values": {"sites": {"Ba1": {"Vzz_1e21_V_per_m2": -5.75, "asymmetry": 0.99, "isotope": "137Ba", "quadrupole_coupling_size_MHz": 32.8, "highest_NQR_line_MHz": 18.9}, "Ba2": {"Vzz_1e21_V_per_m2": -6.59, "asymmetry": 0.87, "isotope": "137Ba", "quadrupole_coupling_size_MHz": 37.6, "highest_NQR_line_MHz": 21.0}, "Ir": {"Vzz_1e21_V_per_m2": -1.22, "asymmetry": 0.0, "isotope": "191Ir", "quadrupole_coupling_size_MHz": 24.1, "highest_NQR_line_MHz": 12.0}, "Pt": {"Vzz_1e21_V_per_m2": -1.68, "asymmetry": 0.0}, "Au1": {"Vzz_1e21_V_per_m2": -7.03, "asymmetry": 0.0, "Vzz_axis": "along c", "isotope": "197Au", "quadrupole_coupling_size_MHz": 92.9, "highest_NQR_line_MHz": 46.5}, "Au2": {"Vzz_1e21_V_per_m2": -7.42, "asymmetry": 0.0, "Vzz_axis": "along c", "isotope": "197Au", "quadrupole_coupling_size_MHz": 98.1, "highest_NQR_line_MHz": 49.1}}}, "structure": {"cell": {"a": 7.975, "c": 22.147}, "sites": [["Ba", "9b", 0.0008, 0.3685, 0], ["Ba", "9b", 0.0412, 0.6954, 0.8365], ["Ir", "3a", 0, 0, 0.2562], ["Pt", "3a", 0, 0, 0.7555], ["Au", "3a", 0, 0, 0.0686], ["Au", "3a", 0, 0, 0.5701]], "relaxed_in": "r²SCAN", "starting_structure": "a calculated one from the Alexandria database"}, "ground_state": {"method": "r²SCAN", "program": "dft", "energy_above_hull_meV_per_atom": 61, "magnetic_order": "none"}, "notes_on_the_results": {"notes": ["By Löwdin's projections in the DFT code, Au1's d orbitals hold 9.73 electrons, and dxy + dx²−y² − (dxz + dyz)/2 − dz² is 0.00, with z along the axis of Vzz; Au2's d orbitals hold 9.73 electrons, and dxy + dx²−y² − (dxz + dyz)/2 − dz² is −0.01, with z along the axis of Vzz. These counts move charge from anions to cations, so they compare only between sites with like neighbours, and to about 0.03 electron. A positive imbalance makes Vzz more positive, but uneven p orbitals, which aren't counted, often outweigh it.", "The gradient at Pt is what is left of large parts that cancel.", "The gradient at Au1 and Au2 is less sure than the known error says. Those of linear gold(I) were 11 to 38% too small, and those of square-planar gold(III) up to 1.9 mm/s off, most of all where the measured one is near zero.", "The gradient at Ir is less sure than the known error says.", "At Ba1, Ba2, Ir and Pt, a coarser mesh of k-points may change the gradient by up to a quarter, or by 0.04 × 10²¹ V/m² where it is small.", "Where the asymmetry is near 1, Vzz's sign and axis say little."]}, "run_times": {"this_property": ["r²SCAN single point with electric field gradients (10 atoms, 11×11×11 k-mesh): 2.1 min on 16 vCPUs (Intel Xeon).", "r²SCAN single point with electric field gradients on a coarser k-mesh as a check (10 atoms, 448 k-points): 3.9 min on 4 vCPUs (Intel Xeon).", "r²SCAN single point (10 atoms, 245 k-points): 26 s on 16 vCPUs (AMD EPYC).", "Together these used 57 vCPU-minutes."]}}